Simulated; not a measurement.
{"formula": "MgAu2Zn", "space_group": "I-4m2", "property": "plasma frequency and Fermi velocity", "method": {"name": "r²SCAN", "program": "The DFT code and BoltzTraP2 26.3.1", "known_error": "In our tests on 28 metals, its plasma frequencies missed the measured ones by 13% in the median and were mostly too high, most of all in the magnets Fe and FeSn, at 1.7 and 2.6 times the measured."}, "notes": ["BoltzTraP2 interpolated the bands from 278 irreducible k-points. The sums over the Fermi surface are at 300 K, without spin–orbit coupling. The plasma frequency is Drude's, unscreened. All electrons are taken to have one mean free path λ, which isn't calculated. Correlations that make electrons heavier are left out."], "caution": "The crystal's structure or ground state is in some doubt; see the notes after the results.", "values": {"plasma_frequency_eV": 6.86, "rms_fermi_velocity_1e5_m_per_s": 12.5, "resistivity_times_mean_free_path_1e-16_ohm_m2": 13.5, "lowest_plasma_frequency_eV": 5.53, "highest_plasma_frequency_eV": 7.43, "resistivity_times_mean_free_path_along_best_axis_1e-16_ohm_m2": 12.0, "resistivity_times_mean_free_path_along_worst_axis_1e-16_ohm_m2": 17.6}, "structure": {"cell": {"a": 3.914, "c": 8.559}, "sites": [["Mg", "2a", 0, 0, 0], ["Au", "2b", 0, 0, 0.5], ["Au", "2c", 0, 0.5, 0.25], ["Zn", "2d", 0, 0.5, 0.75]], "relaxed_in": "r²SCAN", "starting_structure": "a calculated one from the Alexandria database"}, "ground_state": {"method": "r²SCAN", "program": "dft", "energy_above_hull_meV_per_atom": 22, "magnetic_order": "none"}, "notes_on_the_results": {"notes": ["The plasma frequency is 7.43 eV in the ab plane and 5.53 along c, with a root mean square of 6.86. On their own k-mesh, these sums have 0.19 states per eV and atom at the Fermi level.", "The resistivity times λ is 12.0 × 10⁻¹⁶ Ω m² in the ab plane and 17.6 along c, with a harmonic mean of 13.5.", "The remaining notes are on the crystal's structure and ground state.", "The crystal lies 22 meV per atom above another structure of this formula, one from OQMD in space group P6_3/mmc."]}, "run_times": {"this_property": ["r²SCAN single point with band energies, 3 runs (4 atoms, 800 k-points): from 14 s (bands at 114 k-points) to 33 s (bands at 278 k-points) on 4 vCPUs (Intel Xeon), summing to 72 s.", "BoltzTraP2, band interpolation and Boltzmann transport, 2 runs (4 atoms, 3 bands): 6 s (114 irreducible k-points) and 6 s (278 irreducible k-points) on 4 vCPUs (Intel Xeon).", "Together these used 5.6 vCPU-minutes."]}}